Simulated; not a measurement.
{"formula": "TiCoSi", "space_group": "P-62m", "property": "magnetic ordering temperature, exchange couplings and magnons", "method": {"name": "r²SCAN linear response, with a classical Monte Carlo", "program": "The DFT code and UppASD 6.0.2"}, "notes": ["The spins are turned slightly, with all the electrons free to relax, and the energy is mapped on E = −Σ J e·e over pairs of unit vectors, so a positive J favours parallel spins.", "The Curie–Weiss temperature is much rougher than an ordering temperature, and can have the wrong sign where couplings compete.", "A coupling's neighbours are the number of such pairs that an atom of its first site has, on average.", "An element's sites are numbered as they come in the structure.", "The remaining notes are on the crystal's structure and ground state.", "A crystal with this formula and space group has been made, but this one began from another, predicted structure, and needn't have the same arrangement of atoms.", "r²SCAN puts the magnetic metals Cr, Fe and Co too low in energy beside many of their compounds, so one that has been made can seem unstable, most of all where that element is among its competing phases.", "r²SCAN can give a metal moments that are too large, or that the real one lacks, and can choose the wrong order."], "caution": "Some of these results are doubtful; see the notes after them.", "structure": {"cell": {"a": 6.478, "c": 3.174}, "sites": [["Ti", "3f", 0.3894, 0, 0], ["Co", "1a", 0, 0, 0], ["Co", "2d", "1/3", "2/3", 0.5], ["Si", "3g", 0.7342, 0, 0.5]], "relaxed_in": "r²SCAN", "starting_structure": "a calculated one from the Open Quantum Materials Database"}, "values": {"neel_temperature_K": 199, "mean_field_temperature_K": 369, "curie_weiss_temperature_K": -63, "model_keeps_the_order": true, "magnon_bandwidth_meV": 494, "fastest_magnon_speed_km_per_s": 59, "mean_spins_with_what_they_induce_μB": {"Co2": 0.72}, "chief_couplings": [{"pair": "Co2–Co2", "distance_Å": 3.17, "neighbours": 2, "spins": "parallel", "J_meV": 33.8}, {"pair": "Co2–Co2", "distance_Å": 3.74, "neighbours": 3, "spins": "opposed", "J_meV": -9.0}, {"pair": "Co2–Co2", "distance_Å": 4.91, "neighbours": 6, "spins": "opposed", "J_meV": -4.4}, {"pair": "Co2–Co2", "distance_Å": 6.35, "neighbours": 2, "spins": "parallel", "J_meV": -10.9}, {"pair": "Co2–Co2", "distance_Å": 6.48, "neighbours": 6, "spins": "parallel", "J_meV": -0.46}, {"pair": "Co2–Co2", "distance_Å": 9.52, "neighbours": 2, "spins": "parallel", "J_meV": -3.0}]}, "ground_state": {"method": "r²SCAN", "program": "dft", "energy_above_hull_meV_per_atom": 115, "magnetic_order": "antiferromagnetic"}, "notes_on_the_results": {"notes": ["In this calculation it is a metal.", "All of one atom's couplings add up to: Co2 +95.5 meV. In such a sum each counts as positive where it favours this order. The model fades them out between 12 and 24 Å, and each sum is of the faded ones, though the chief couplings are given whole. In the model, parallel spins lie 56 meV per spin above this order, with the structure held.", "In the model this order is stable against every small turn, so no spiral, canting or other order lies lower.", "Moments this small change their size as they turn, which the model leaves out, so the temperatures may be wrong by a factor of two or more.", "The magnons are from linear spin-wave theory without anisotropy. The long waves' speed in the slowest direction couldn't be settled. The higher magnons would be broadened by the electrons' spin flips. The model holds these small moments at a fixed size, so its magnons may be far off.", "The response is on a k-mesh of 1,024 points, with a smearing of 0.1 eV.", "A metal's distant couplings converge slowly. In our test on 142 metals of up to 16 atoms, by the force theorem, a k-mesh 1.5 times as fine, with the couplings faded out by 36 Å, changed the mean-field temperature by a median 1%. It changed those stiffnesses and magnon speeds that we would give as values by a median 3%, and one in ten by over 14%, and it reversed the order's stability against small turns in 9 of the metals.", "The remaining notes are on the crystal's structure and ground state.", "The crystal lies 115 meV per atom above another structure of this formula, one from the Materials Project in space group Pnma."]}, "run_times": {"this_property": ["r²SCAN single point (9 atoms, 225 k-points, spin-polarised, light settings): 25 s on 4 vCPUs (Intel Xeon).", "r²SCAN single point with exchange couplings (9 atoms, 1,024 k-points, spin-polarised): 8.7 min on 8 vCPUs (Intel Xeon).", "UppASD, classical Heisenberg Monte Carlo temperature scan with the model's ground state and spin waves (2 spins and 1,010 couplings per cell, supercells of some thousands of spins): 5.5 min on 2 vCPUs (AMD EPYC).", "Together these used 82 vCPU-minutes."]}}